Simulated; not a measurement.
{"formula": "FeCr2O4", "space_group": "Fd-3m", "property": "relaxed structure and ground state", "method": {"name": "PBE", "program": "VASP 6.6.1", "in_general": "The crystal is relaxed with density functional theory in VASP, a plane-wave PAW code, using PBE, a GGA functional, with spin. DFT starts from a learned potential's guess (PET-MAD or PET-OMat) where that lies near the starting structure, and from the starting structure too where the guess goes far. A few collinear magnetic orders are tried wherever a moment survives, and the relaxation keeps the starting symmetry unless such an order lowers it. All this is at 0 K, for perfectly ordered crystals, without zero-point energy, spin–orbit coupling, a Hubbard U or long-range dispersion forces. VASP gives the energies, forces and stresses, and our own optimiser moves the atoms and the cell, with the stress corrected for the finite cutoff.", "caveats": ["The ground state's runs didn't search the filling of the open d or f shell, so a state of lower energy, perhaps with a gap, may have been missed."]}, "caution": "Some of these results are doubtful; see the notes after them.", "values": {"volume_Å3_per_atom": 10.51, "density_g_per_cm3": 5.05, "formation_energy_eV_per_atom": -1.698, "band_gap_eV": 0.0, "magnetic_order": "ferrimagnetic", "net_spin_moment_μB_per_formula_unit": 1.0, "largest_atomic_spin_moment_μB": 3.1}, "structure": {"origin_choice": 2, "cell": {"a": 8.38}, "sites": [["Fe", "8a", 0.125, 0.125, 0.125], ["Cr", "16d", 0.5, 0.5, 0.5], ["O", "32e", 0.2609, 0.2609, 0.2609]], "relaxed_in": "PBE", "starting_structure": "a measured one from the Crystallography Open Database", "before_relaxation": {"space_group": "Fd-3m", "origin_choice": 2, "cell": {"a": 8.376}, "sites": [["Fe", "8a", 0.125, 0.125, 0.125], ["Cr", "16d", 0.5, 0.5, 0.5], ["O", "32e", 0.2627, 0.2627, 0.2627]]}}, "measured": ["Measured at an unlisted temperature: a = 8.376 Å (Lenaz et al., Physics and Chemistry of Minerals, 2004; COD 9007325). The relaxed volume is 0.1% larger. In the measured cell, the relaxed fractional coordinates put every atom within 0.03 Å of its measured place."], "notes_on_the_results": {"notes": ["Relaxed FeCr₂O₄: space group Fd-3m, 14 atoms in the primitive cell, 10.51 Å³ per atom, 5.05 g/cm³", "Neighbours: Fe has 4 O at 1.97 Å [FeO₄ tetrahedron]. Cr has 6 O at 2.01 Å [CrO₆ octahedron, angles 85 to 95°]. O has 1 Fe at 1.97 Å and 3 Cr at 2.01 Å. The shortest Cr–Cr distance is 2.96 Å, Fe–Cr 3.47 Å and Fe–Fe 3.63 Å.", "Formation energy: −1.698 eV per atom, from ferromagnetic bcc Fe (space group Im-3m), antiferromagnetic bcc Cr (space group Im-3m) and O₂ molecules.", "Magnetism: undecided, since the lowest states are too close to rank with confidence. One has a net moment of 2.0 μB per formula unit, and the results here are for another, which is ferrimagnetic, with a net moment of 1.00 μB per formula unit (μ₀M = 0.158 T). Spins are opposed in half of the Cr–Cr pairs at 2.96 Å and in 3/4 of the Cr–Fe pairs at 3.47 Å. The moments within atomic spheres, whose radii are about 0.4 of each atom's shortest bond and so grow with it, are Fe 3.10; Cr 2.34 and −2.34; O 0.06 μB.", "This is the lowest state found from 19 collinear starts. On the structure relaxed from parallel spins, rougher runs with fewer k-points give the states these energies in meV per Fe or Cr atom, by the share of pairs that are opposed: Cr opposed to Fe (none of Cr–Cr at 2.98 Å, all of Cr–Fe at 3.50 Å and none of Fe–Fe at 3.65 Å), −121; this order (half of Cr–Cr at 2.98 Å, 3/4 of Cr–Fe at 3.50 Å and none of Fe–Fe at 3.65 Å), −117; 2/3 of Cr–Cr at 2.98 Å, half of Cr–Fe at 3.50 Å and half of Fe–Fe at 3.65 Å, −95; parallel, 0. With each relaxed and with the full k-points, this state lies 126 meV per Fe or Cr atom below parallel spins. The order that is lowest in the list ends 2.3 meV per Fe or Cr atom above this one. The list leaves out further states, from −93 up.", "The Fe ions lie on a symmetry axis with their d level partly filled. Uniform strains that split it led to no clearly lower state, but no run started from a Jahn–Teller distortion that alternates from ion to ion. So PBE could have missed a gap that needs such a distortion, or an order of the orbitals or charges.", "This order strains the crystal by up to 1.5%, which is averaged out in the structure above.", "Band gap (PBE): none, so it is a metal. The density of states at the Fermi level, averaged over about 0.1 eV, is 0.85 per eV per atom. Its spin polarisation is 100%, in favour of the minority spin. It is a half-metal: the majority spin has a gap of 1.69 eV, with the Fermi level 1.02 eV above the gap's lower edge."]}, "run_times": {"this_calculation": ["VASP, PBE single point, 27 runs (14 atoms): from 28 s (5×5×5 k-mesh, light settings) to 4.4 min (4×4×4 k-mesh, spin-polarised, light settings) on 16 vCPUs, summing to 53 min.", "VASP, PBE single point, 2 runs (28 atoms, spin-polarised, light settings): 2.4 min (64 k-points) and 5.5 min (54 k-points) on 32 vCPUs (Intel Xeon).", "The learned potential PET-OMat, finite-difference Hessian to precondition DFT's relaxation, 4 runs: from 9 s (14 atoms) to 15 s (28 atoms) on 4 vCPUs (AMD EPYC), summing to 45 s.", "VASP, PBE relaxation, 3 runs (14 atoms, 5×5×5 k-mesh, spin-polarised): from 2.4 min (3 steps) to 11 min (4 steps) on 16 vCPUs, summing to 16 min.", "VASP, PBE relaxation (28 atoms, 64 k-points, spin-polarised, 4 steps): 28 min on 32 vCPUs (Intel Xeon).", "VASP, PBE single point with band energies (14 atoms, 7×7×7 k-mesh, bands at 147 k-points, spin-polarised): 16 min on 16 vCPUs (AMD EPYC).", "Together these used 42 vCPU-hours."]}}